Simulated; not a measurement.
{"formula": "IrSb2", "space_group": "P2_1/c", "property": "point defect", "of": {"defect": "Ge on Sb's site", "site": ["Sb", "4e", 0.1555, 0.6372, 0.3225]}, "method": {"name": "DD-RSH-CAM supercell at one k-point, with the atoms held where r²SCAN left them after a search in PBEsol, and corrected for its size", "program": "VASP 6.6.1, with our DFT code for the band gap and the permittivities, and pydefect 0.10.1 for the correction", "known_error": "Four deep acceptors' levels were 0.4 to 1.2 eV deeper than measured."}, "notes": ["Charges from +1 to −1 were calculated, in a supercell of 48 atoms whose images lie 9.8 Å apart. There, at one mean-value k-point, away from Γ, VASP relaxed nine defect structures with PBEsol, and then, with r²SCAN, the best at each charge that the defect held. A relaxation stops, often at its first step in the second functional, once it is predicted to gain under 4 meV more in the first or 8 meV in the second, and that gain is counted. One that runs out of steps may have up to 50 meV left. The size correction (after Kumagai and Oba) uses a static permittivity of 29 to 31 by axis. Of two sites it is on the one that is lowest at a charge of −1, by 0.26 eV in PBEsol. Its other charges were started only there, and on another site its levels may differ.", "This method can miss carriers that trap themselves on low-spin Co in its oxides, so it may miss one on Ir here, and a shallow level may in truth be deep.", "Only the nearest neighbours are listed, so longer bonds may be left out.", "A shallow level's depth isn't the hybrid's own, since the model takes its mass and permittivity from the study in r²SCAN."], "caution": "Some of these results are doubtful; see the notes after them.", "values": {"host_band_gap_eV": 0.54, "stable_charges": [0, -1], "transition_levels": [{"charges": "0/-1", "above_valence_band_eV": 0.0, "below_conduction_band_eV": 0.54, "kind": "shallow acceptor"}]}, "structure": {"cell": {"a": 6.647, "b": 6.594, "c": 6.746, "beta": 114.76}, "sites": [["Ir", "4e", 0.2287, 0.0007, 0.21], ["Sb", "4e", 0.1555, 0.6372, 0.3225], ["Sb", "4e", 0.3505, 0.1338, 0.6223]], "relaxed_in": "r²SCAN", "starting_structure": "a calculated one from the Materials Project"}, "ground_state": {"method": "r²SCAN", "program": "our DFT code", "energy_above_hull_meV_per_atom": 0, "magnetic_order": "none"}, "notes_on_the_results": {"notes": ["VASP then ran DD-RSH-CAM on two of the defect's structures and on the perfect cell, with the atoms held. Those are the states that were stable in r²SCAN or might become so, and the hybrid hasn't tested any other charge. The valence-band top is the perfect cell's highest level, moved by r²SCAN's step from its k-point to the true top, and the gap of 0.5 eV is DD-RSH-CAM's by our DFT code. These values leave out spin–orbit coupling, which widens the ground state's gap by 0.04 eV. DD-RSH-CAM's share of exact exchange falls from 100% at short range to 5% at long range, which is the inverse of the crystal's electronic permittivity, and is half way between at 0.4 Å. Where a band edge is made of d levels whose shell isn't full, DD-RSH-CAM's gap can be far too wide: by 1 to 3 eV in the monoxides from MnO to NiO (Liu et al., 2020, J. Phys.: Condens. Matter 32, 015502). In our tests it is 0.7 eV too wide in TiO₂, whose shell is empty, and in LiCoO₂, whose cobalt has no moment, it is 6.5 eV where HSE06 gives 4.2.", "As the Fermi level rises through the gap, the defect's charge goes from 0 to −1. (0/−1) is shallow: no deeper state of its hole was found, and a hydrogen-like model with a calculated band mass of 0.29 free-electron masses binds it by under 0.01 eV. No positive state was found to be stable in the gap.", "Counting from the valence-band top, the study from r²SCAN's energies, in HSE06's gap of 0.8 eV, has (0/−1) shallow, under 0.01 eV from the valence-band top by a hydrogen-like model.", "At a charge of −1, it has 3 Ir at 2.54 Å and 1 Sb at 2.79 Å, where Sb had 3 Ir at 2.62 Å and 1 Sb at 2.86 Å.", "In DD-RSH-CAM some of the charge is in a band at a charge of 0, so that state is left out.", "These further numbers aren't settled. A state at a charge of 0 isn't counted, since some of the charge is in a band. If it is counted, then by DD-RSH-CAM's own states, at 0 and −1, (0/−1) lies 0.08 eV above the valence-band top. The energy of so spread a hole depends on the cell. At its one k-point, the perfect crystal's highest filled level lies 0.11 eV below the valence-band top, and the hole gains up to 0.09 eV by exchange with itself.", "The remaining notes are on the crystal's structure and ground state.", "An estimate puts this formula's other structure higher. It rests on a stored DFT result in ABINIT's r²SCAN, shifted by a fit to the scale of our DFT code's r²SCAN. Only the shift depends on a structure that a learned potential relaxed.", "Without spin–orbit coupling, a narrow gap in r²SCAN of a compound of Sb, Te, Hg or Tl can be too wide as well as too narrow."]}, "run_times": {"this_property": ["Our DFT code, r²SCAN DFPT permittivity and Born charges with their ground state (12 atoms, 96 k-points, 288-point k-mesh for the density and further k-points of its own for the field's response): 3.0 min on 16 vCPUs (AMD EPYC).", "Our DFT code, RPA@r²SCAN dielectric matrix at one q-point with its ground state (12 atoms, 4 k-points, 1,120 empty bands, 150 eV screening cutoff): 45 s on 16 vCPUs (AMD EPYC).", "Our DFT code, DD-RSH-CAM single point (12 atoms, 64 k-points): 3.2 min on 16 vCPUs (AMD EPYC).", "Our DFT code, DD-RSH-CAM's screened stand-in single point with band energies (12 atoms, 64 k-points, bands at 8 k-points): 6.0 min on 16 vCPUs (AMD EPYC).", "Our DFT code, r²SCAN single point (12 atoms, 32 k-points): 9 s on 4 vCPUs (AMD EPYC).", "Our DFT code, HSE06 single point with band energies (12 atoms, 64 k-points, bands at 8 k-points): 5.0 min on 16 vCPUs (AMD EPYC).", "Our DFT code, r²SCAN single point with band energies (12 atoms, 72 k-points, bands at 4 k-points): 14 s on 4 vCPUs (AMD EPYC).", "Our DFT code, r²SCAN DFPT Γ-point phonons, permittivity and Born charges with their ground state (12 atoms, 96 k-points, 288-point k-mesh for the density and further k-points of its own for the field's response): 4.4 min on 16 vCPUs (AMD EPYC).", "pydefect, finite-size charge corrections, 9 runs: 2 to 3 s each on 4 vCPUs, summing to 20 s.", "Its runs, timed or not, include those on the perfect crystal, and the semilocal search for the defect's structures."]}}